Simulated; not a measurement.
{"formula": "Cu2SF", "space_group": "Imma", "property": "electric field gradients and quadrupole couplings", "method": {"name": "r²SCAN", "program": "dft", "known_error": "In our tests on 74 crystals, 83 quadrupole couplings of various elements lay typically 10% from the measured ones, and within 25% four times in five, though small ones can be far off."}, "notes": ["The gradients are for atoms at rest. Vzz is the tensor's principal value of largest size. A coupling is the size of eQVzz/h, for the isotope's tabulated quadrupole moment Q (Stone, IAEA, INDC(NDS)-0833, 2021). A site's number counts its element's sites in the structure's order."], "caution": "Some of these results are doubtful; see the notes after them.", "structure": {"cell": {"a": 3.981, "b": 4.771, "c": 11.691}, "sites": [["Cu", "4e", 0, 0.25, 0.1004], ["Cu", "4e", 0, 0.25, 0.6902], ["S", "4e", 0, 0.25, 0.8926], ["F", "4e", 0, 0.25, 0.354]], "relaxed_in": "r²SCAN", "starting_structure": "a calculated one from the Alexandria database"}, "values": {"sites": {"Cu1": {"Vzz_1e21_V_per_m2": 5.26, "asymmetry": 0.79, "Vzz_axis": "along b", "isotope": "63Cu", "quadrupole_coupling_size_MHz": 28.0, "highest_NQR_line_MHz": 15.4}, "Cu2": {"Vzz_1e21_V_per_m2": 3.93, "asymmetry": 0.38, "Vzz_axis": "along c (towards a neighbouring S)", "isotope": "63Cu", "quadrupole_coupling_size_MHz": 20.9, "highest_NQR_line_MHz": 10.7}, "S": {"Vzz_1e21_V_per_m2": 3.56, "asymmetry": 0.05, "isotope": "33S", "quadrupole_coupling_size_MHz": 5.97, "highest_NQR_line_MHz": 2.99}, "F": {"Vzz_1e21_V_per_m2": 9.36, "asymmetry": 0.09}}}, "ground_state": {"method": "r²SCAN", "program": "dft", "energy_above_hull_meV_per_atom": 81, "magnetic_order": "none"}, "notes_on_the_results": {"notes": ["By Löwdin's projections, Cu1's d orbitals hold 9.62 electrons, and dxy + dx²−y² − (dxz + dyz)/2 − dz² is +0.15, with z along the axis of Vzz; Cu2's d orbitals hold 9.69 electrons, and dxy + dx²−y² − (dxz + dyz)/2 − dz² is +0.09, with z along the axis of Vzz. These counts move charge from anions to cations, so they compare only between sites with like neighbours, and to about 0.03 electron. A positive imbalance makes Vzz more positive, but uneven p orbitals, which aren't counted, often outweigh it.", "At S and F, a coarser mesh of k-points may change the gradient by up to a quarter, or by 0.04 × 10²¹ V/m² where it is small."]}, "run_times": {"this_property": ["r²SCAN single point with electric field gradients, 2 runs (8 atoms): 13 s (2,000 k-points) and 21 s (3,840 k-points) on 16 vCPUs (AMD EPYC).", "r²SCAN single point (8 atoms, 960 k-points): 22 s on 4 vCPUs (AMD EPYC).", "Together these used 11 vCPU-minutes."]}}